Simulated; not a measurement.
{"formula": "SrGe(AsO4)2", "space_group": "C2/m", "property": "phonon spectrum", "method": {"name": "harmonic phonons by finite displacements in r²SCAN", "program": "Our DFT code for the forces and phonopy 4.13 for the interpolation, with our own scripts for the force constants and sums", "known_error": "In our tests of r²SCAN, 11 of 136 crystals with a measured structure had an imaginary mode, and in 7 crystals whose lowest mode was at 20i to 73i cm⁻¹, VASP's lay within 9 cm⁻¹ of it."}, "notes": ["The force constants are from frozen waves at 6 distinct wavevectors, on a superlattice that is at least 9 Å across.", "The LO–TO splitting is from Born charges and ε∞ found by perturbation theory in our DFT code with r²SCAN.", "The optical frequencies at Γ are without the shift of the longitudinal modes.", "The zone's boundary is listed only where a wave doubles the cell.", "The dispersion's lines are in the reciprocal axes of the conventional cell, and run from Γ up to the wave that doubles the primitive cell. A point with * is interpolated, which is least sure for the lowest branches, and can make a real mode imaginary. At ζ = 0 the longitudinal modes have their shift for that direction. On a superlattice under 10 Å across, a low mode with * can be off by half or more, as one was in our test of HfVGe.", "A negative frequency is an imaginary one.", "Wavevectors q are in the reciprocal axes of the conventional cell.", "The remaining notes are on the crystal's structure and ground state.", "The gap in r²SCAN is typically 20 to 30% too narrow, by our tests."], "caution": "Some of these results are doubtful; see the notes after them.", "values": {"has_imaginary_modes": true, "most_imaginary_frequency_cm-1": -50, "most_imaginary_at": "q = (1, 0, 1/2)", "highest_frequency_cm-1": 965, "optical_frequencies_at_gamma_cm-1": [32, 99, 136, 145, 160, 164, 169, 200, 222, 224, 272, 279, 280, 330, 343, 348, 361, 383, 405, 429, 450, 458, 484, 550, 565, 739, 757, 791, 826, 886, 894, 902, 939], "highest_longitudinal_frequency_at_gamma_cm-1": 965, "frequencies_at_zone_boundary_cm-1": {"q = (1, 0, 1/2)": [-50, 92, 103, 117, 131, 145, 150, 155, 156, 175, 212, 227, 248, 268, 269, 276, 296, 315, 328, 367, 377, 424, 444, 476, 491, 498, 524, 586, 739, 762, 845, 857, 885, 894, 902, 946], "q = (0, 0, 1/2)": [-47, 55, 65, 81, 87, 105, 126, 165, 175, 186, 199, 229, 237, 269, 278, 286, 311, 353, 360, 361, 382, 404, 429, 449, 469, 487, 564, 605, 739, 757, 790, 832, 892, 895, 940, 953], "q = (1/2, 1/2, 0)": [21, 68, 94, 116, 120, 139, 153, 169, 179, 229, 236, 244, 259, 269, 286, 288, 299, 321, 328, 376, 378, 395, 430, 479, 483, 494, 526, 567, 772, 800, 823, 838, 891, 894, 902, 945], "q = (1, 0, 0)": [30, 68, 91, 110, 129, 133, 143, 150, 163, 196, 209, 216, 249, 275, 279, 297, 300, 304, 320, 369, 370, 427, 444, 477, 483, 496, 539, 580, 739, 762, 850, 855, 883, 888, 904, 950], "q = (1/2, 1/2, 1/2)": [71, 76, 78, 111, 128, 141, 160, 161, 179, 225, 228, 241, 250, 277, 288, 294, 302, 320, 322, 372, 378, 391, 431, 475, 480, 498, 534, 566, 774, 796, 828, 840, 885, 892, 905, 946]}, "dispersion_cm-1": {"(ζ, 0, 0)": {"ζ = 0": [0, 0, 0, 32, 107, 136, 145, 160, 165, 169, 200, 222, 233, 279, 280, 300, 330, 345, 361, 369, 383, 405, 429, 450, 484, 513, 550, 565, 739, 757, 791, 862, 886, 894, 939, 954], "ζ = 1/2*": [29, 61, 75, 87, 111, 113, 153, 158, 161, 180, 196, 238, 248, 275, 276, 283, 302, 327, 349, 361, 392, 413, 449, 451, 491, 499, 538, 578, 738, 760, 815, 862, 887, 892, 920, 954], "ζ = 1": [30, 68, 91, 110, 129, 133, 143, 150, 163, 196, 209, 216, 249, 275, 279, 297, 300, 304, 320, 369, 370, 427, 444, 477, 483, 496, 539, 580, 739, 762, 850, 855, 883, 888, 904, 950]}, "(0, ζ, 0)": {"ζ = 0": [0, 0, 0, 74, 99, 136, 145, 164, 164, 169, 200, 224, 227, 272, 280, 330, 343, 348, 355, 383, 396, 405, 429, 450, 458, 484, 550, 565, 739, 791, 826, 878, 886, 894, 902, 939], "ζ = 1/2*": [25, 67, 105, 111, 133, 134, 157, 170, 176, 220, 234, 240, 246, 275, 275, 308, 315, 318, 333, 362, 380, 389, 443, 470, 481, 492, 546, 552, 785, 788, 823, 855, 882, 895, 896, 943], "ζ = 2/3*": [-25, 55, 118, 127, 135, 135, 159, 164, 191, 212, 215, 221, 241, 272, 286, 309, 311, 312, 321, 359, 375, 400, 450, 475, 481, 495, 540, 564, 773, 776, 835, 854, 881, 892, 899, 945], "ζ = 1": [30, 68, 91, 110, 129, 133, 143, 150, 163, 196, 209, 216, 249, 275, 279, 297, 300, 304, 320, 369, 370, 427, 444, 477, 483, 496, 539, 580, 739, 762, 850, 855, 883, 888, 904, 950]}, "(0, 0, ζ)": {"ζ = 0": [0, 0, 0, 32, 99, 136, 145, 160, 169, 194, 200, 222, 225, 272, 279, 280, 330, 347, 360, 361, 383, 405, 429, 450, 468, 484, 565, 604, 739, 757, 791, 831, 893, 894, 939, 954], "ζ = 1/4*": [-26, 34, 40, 56, 92, 124, 138, 160, 175, 190, 199, 225, 232, 273, 274, 284, 320, 351, 360, 361, 383, 405, 429, 450, 468, 485, 565, 605, 739, 757, 790, 832, 892, 894, 940, 953], "ζ = 1/2": [-47, 55, 65, 81, 87, 105, 126, 165, 175, 186, 199, 229, 237, 269, 278, 286, 311, 353, 360, 361, 382, 404, 429, 449, 469, 487, 564, 605, 739, 757, 790, 832, 892, 895, 940, 953]}}, "density_of_states": {"bin_width_cm-1": 50, "percent_of_modes": [2, 6, 9, 10, 8, 9, 8, 7, 5, 8, 2, 3, 0, 0, 1, 5, 4, 7, 5, 0], "percent_imaginary": 0.6}, "mean_frequency_cm-1": null, "zero_point_energy_meV_per_atom": null, "vibrational_entropy_J_per_K_mol_atoms": null, "isochoric_heat_capacity_J_per_K_mol_atoms": null}, "structure": {"cell": {"a": 7.983, "b": 5.335, "c": 7.415, "beta": 93.96}, "sites": [["Sr", "2a", 0, 0, 0], ["Ge", "2c", 0, 0, 0.5], ["As", "4i", 0.3691, 0, 0.7053], ["O", "4i", 0.2308, 0, 0.5237], ["O", "4i", 0.3062, 0, 0.913], ["O", "8j", 0.006, 0.2411, 0.3112]], "relaxed_in": "r²SCAN", "starting_structure": "a calculated one, made by putting other elements into a structure from the Materials Project or the Crystallography Open Database and relaxing it with the learned potential PET-OMat"}, "ground_state": {"method": "r²SCAN", "program": "our DFT code", "energy_above_hull_meV_per_atom": 28, "magnetic_order": "none"}, "notes_on_the_results": {"notes": ["There are imaginary modes at 2 of the 6 wavevectors that were calculated. The lowest calculated mode is 50i cm⁻¹ at q = (1, 0, 1/2). It has 69% of its kinetic energy on Sr and 29% on O, and moves the atoms mostly along b. Sr moves furthest. So the crystal would distort at 0 K, unless zero-point motion prevents it. Heat can make such a structure stable, which harmonic phonons can't show.", "The sums over the modes don't count as values, since they need every mode to be real. With every imaginary mode, which is 0.6% of all, taken as a real one of the same size, the sums over the zone give a mean frequency of 409 cm⁻¹, a zero-point energy of 76.1 meV per atom, and at 298 K an entropy of 19.4 and a heat capacity of 17.8 J/(K·mol of atoms). The lowest gap in the spectrum runs from 511 to 524 cm⁻¹."]}, "run_times": {"this_property": ["Our DFT code, r²SCAN single point, 101 runs: from 9 s (12 atoms, 72 k-points) to 32 s (24 atoms, 36 k-points) on 4 vCPUs (AMD EPYC), summing to 34 min.", "Our DFT code, r²SCAN DFPT permittivity and Born charges with their ground state (12 atoms, 63 k-points, further k-points of its own for the field's response): 16 s on 16 vCPUs (AMD EPYC).", "phonopy, phonon spectrum and thermal properties from given force constants (12 atoms): 4 s on 4 vCPUs (AMD EPYC).", "phonopy, phonon density of states from given force constants (12 atoms): 2 s on 4 vCPUs (AMD EPYC).", "phonopy, phonon dispersion from given force constants (12 atoms): 2 s on 4 vCPUs (AMD EPYC).", "Together these used 2.3 vCPU-hours."]}}